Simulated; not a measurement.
{"formula": "CuNiF4", "space_group": "Pc", "property": "band gap", "method": {"name": "HSE06, without phonons or spin–orbit coupling", "program": "dft", "known_error": "In our tests on 44 magnetic insulators of 3d metals, HSE06 missed the measured gap, mostly an edge of absorption, by 0.7 eV on average, and was usually too wide."}, "notes": ["HSE06's band edges were sought on its k-mesh, at points where the ground state's bands lie at or near their edges, and where its own levels pointed to a narrower gap. So a place that symmetry doesn't fix is usually taken from those bands, and is only rough.", "Excitations within a partly filled d shell can absorb light far below this gap.", "Coordinates of k are in the reciprocal axes of the conventional cell.", "The remaining notes are on the crystal's structure and ground state.", "r²SCAN+U can choose the wrong magnetic order, or give one to a crystal that really has none."], "values": {"band_gap_eV": 4.44, "gap_type": "indirect", "valence_top_at": "Γ", "conduction_bottom_at": "near k = (0.33, 0.33, 0.33)", "least_direct_gap_eV": 4.54, "least_direct_gap_at": "Γ", "sizes_of_the_largest_moments_within_atomic_spheres_μB": {"Ni": 1.76, "Cu": 0.82}}, "structure": {"cell": {"a": 5.135, "b": 4.56, "c": 5.708, "beta": 93.51}, "sites": [["Cu", "2a", 0, 0.2501, 0], ["Ni", "2a", 0.4962, 0.2475, 0.7074], ["F", "2a", 0.1741, 0.0066, 0.7103], ["F", "2a", 0.3293, 0.4801, 0.9635], ["F", "2a", 0.6678, 0.0113, 0.9765], ["F", "2a", 0.825, 0.478, 0.7628]], "relaxed_in": "r²SCAN+U (U = 2.4 eV on Ni)", "starting_structure": "a calculated one from the Alexandria database"}, "ground_state": {"method": "r²SCAN+U", "program": "dft", "energy_above_hull_meV_per_atom": 24, "band_gap_eV": 1.29, "magnetic_order": "antiferromagnetic"}, "notes_on_the_results": {"notes": ["The remaining notes are on the crystal's structure and ground state.", "The crystal's relaxation began in space group Pnc2 with 12 atoms in the primitive cell, and didn't keep that symmetry.", "Another structure of this formula, one built by analogy with a form of LiCoF₄, in space group P2_1/c, lies 17 meV per atom below the crystal."]}, "run_times": {"this_property": ["HSE06 single point with band energies (12 atoms, 54 k-points, bands at 8 k-points, spin-polarised): 46 s on 16 vCPUs (AMD EPYC)."]}}